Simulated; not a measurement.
{"formula": "CsCaPmBr6", "space_group": "P-31c", "property": "refractive index and optical absorption", "method": {"name": "r²SCAN+rVV10 by independent particles, moved to HSE06's gap, without excitons, local fields, phonons or spin–orbit coupling", "program": "our DFT code", "known_error": "We have no test with 4f electrons held in the core, and in our tests on 54 other crystals with direct gaps over 1.2 eV, it missed the refractive index measured below the gap by 3% on average."}, "notes": ["The 4f electrons of Pm are held in the core, so every transition from or to them is missing, and the real crystal can absorb light below these onsets.", "The onsets rest on HSE06's gap, which is too narrow in such halides, and leave out excitons, which lower a real edge and so take back part of that error. In our tests on five, that gap lay from 1.5 eV under the measured edge of absorption to 0.3 above it.", "Coordinates of k are in the reciprocal axes of the conventional cell.", "The remaining notes are on the crystal's structure and ground state.", "Pm is calculated as trivalent, with its 4f electrons held in the core, so their moment and levels are left out. Its PAW file is pslibrary's, regenerated with an added f projector that was set by agreement with VASP.", "The gap in r²SCAN+rVV10 is usually too narrow, but the 4f levels that are left out, above all Pr's and Tb's, can really lie inside a wide gap, and make the real one narrower still."], "values": {"refractive_index_at_long_wavelengths": 1.71, "electronic_permittivity": 2.93, "refractive_index_at_589_nm": 1.74, "birefringence_at_long_wavelengths": 0.002, "birefringence_at_589_nm": 0.001, "abbe_number": 31, "onset_of_direct_absorption_at_1_per_μm_eV": 5.75, "onset_above_band_gap_eV": 0.02, "onset_of_direct_absorption_at_10_per_μm_eV": 5.82, "direct_absorption_at_589_nm_per_μm": 0, "efficiency_of_an_ideal_solar_cell_0.5_μm_thick_by_direct_absorption_percent": 0.0}, "structure": {"cell": {"a": 7.541, "c": 14.835}, "sites": [["Cs", "2b", 0, 0, 0], ["Ca", "2c", "1/3", "2/3", 0.25], ["Pm", "2d", "2/3", "1/3", 0.25], ["Br", "12i", 0.0011, 0.3894, 0.6361]], "relaxed_in": "r²SCAN+rVV10", "starting_structure": "a calculated one from the Alexandria database"}, "ground_state": {"method": "r²SCAN+rVV10", "program": "our DFT code", "energy_above_hull_meV_per_atom": 47, "magnetic_order_without_4f_moments": "none"}, "notes_on_the_results": {"notes": ["Every transition is moved up by 0.76 eV, which makes the least direct gap 5.75 eV, as in HSE06. That is also its band gap, to within 0.02 eV.", "The transition across r²SCAN+rVV10's least direct gap, at a point near k = (0.33, 0, 0), is weak: its Kane energy 2|p|²/m is 0.34 eV, as a mean over polarisations (0.15 across c and 0.73 along c). The first transition at that point whose mean Kane energy is 1 eV or more lies 0.30 eV higher. But absorption is strong just above that gap, so the transition across the least direct gap doesn't describe the edge.", "Up to 13 eV, the mean ε₂, smoothed by 0.1 eV, has peaks of 4.0 at 6.1 eV, 4.7 at 7.5 eV, 4.1 at 8.8 eV and 2.5 at 11.4 eV."]}, "run_times": {"this_property": ["Our DFT code, HSE06 single point with band energies (18 atoms, 12 k-points, bands at 4 k-points): 3.8 min on 16 vCPUs (Intel Xeon).", "Our DFT code, r²SCAN+rVV10 single point with independent-particle optics (18 atoms, 32 k-points, 214 bands, k·p interpolation between the k-points): 3.0 min on 4 vCPUs (Intel Xeon).", "Our DFT code, r²SCAN+rVV10 single point with independent-particle optics (18 atoms, 32 k-points, 1 k-point for the optics, 84 empty bands): 76 s on 4 vCPUs (Intel Xeon).", "Together these used 77 vCPU-minutes."]}}